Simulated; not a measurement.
{"formula": "ZnFe(CO3)2", "space_group": "P-1", "property": "band gap and magnetic moments under pressure", "method": {"name": "r²SCAN+U (U = 2.5 eV on Fe), from cells of slightly less and more volume with the shape and atoms relaxed, at 0 K", "program": "dft", "known_error": "In our tests of r²SCAN on nine mostly stiff crystals without moments, the gap's dE/d ln V was on average 1.0 eV from the measured one and its dE/dP 7 meV per GPa, though a soft crystal's error per GPa can be many times that, and those tests say nothing of a magnet's slopes."}, "notes": ["The remaining notes are on the crystal's structure and ground state.", "The crystal's structure is within 0.1 Å of space group R-3.", "In our tests on oxides, the gap in r²SCAN with a U missed measured ones by 0.5 eV on average, and was about as often too wide as too narrow.", "r²SCAN+U can choose the wrong magnetic order, or give one to a crystal that really has none.", "With a U, an order of the d orbitals can distort a crystal far more than it really does."], "values": {"gap_slope_with_pressure_meV_per_GPa": -16.3, "gap_slope_with_log_volume_eV": 2.03, "least_direct_gap_slope_with_log_volume_eV": 1.78, "log_moment_slope_with_log_volume": 0.02, "hydrostatic_bulk_modulus_GPa": 124}, "structure": {"cell": {"a": 4.652, "b": 4.683, "c": 5.722, "alpha": 90.5, "beta": 113.71, "gamma": 119.7}, "sites": [["Zn", "1a", 0, 0, 0], ["Fe", "1g", 0, 0.5, 0.5], ["C", "2i", 0.4957, 0.7489, 0.245], ["O", "2i", 0.2233, 0.474, 0.2472], ["O", "2i", 0.2267, 0.2481, 0.7546], ["O", "2i", 0.4904, 0.0206, 0.2451]], "relaxed_in": "r²SCAN+U (U = 2.5 eV on Fe)", "starting_structure": "a calculated one, made by putting other elements into a structure from the Materials Project or the Crystallography Open Database and relaxing it with the learned potential PET-OMat"}, "ground_state": {"method": "r²SCAN+U", "program": "dft", "energy_above_hull_meV_per_atom": 0, "band_gap_eV": 3.29, "magnetic_order": "antiferromagnetic"}, "notes_on_the_results": {"notes": ["With 2% less and more volume (steps of 0.02 in ln V), and the shape and atoms relaxed, in the same magnetic order, the pressure changes by +2.61 and −2.37 GPa, which is a bulk modulus of 124 GPa. Each 1% of volume changes a by 0.20%, b by 0.24% and c by 0.47%, and the angles too.", "The r²SCAN+U gap changes by −42 meV when squeezed and by +39 meV when stretched, so dE/d ln V is 2.03 eV and dE/dP is −16.3 meV per GPa.", "The least direct gap changes by −37 meV when squeezed and by +34 meV when stretched, so its dE/d ln V is 1.78 eV and its dE/dP is −14.3 meV per GPa.", "The integral of the spin density's size, which is 0.40 μB per atom, changes by −0.05% when squeezed and by +0.05% when stretched, so d ln m/d ln V is 0.02.", "The remaining notes are on the crystal's structure and ground state.", "The crystal's relaxation began in space group R-3 with 10 atoms in the primitive cell, and didn't keep that symmetry."]}, "run_times": {"this_property": ["r²SCAN+U relaxation in a fixed cell, 9 runs (20 atoms, 224 k-points, spin-polarised): from 77 s (2 steps) to 3.5 min (5 steps) on 16 vCPUs (AMD EPYC), summing to 20 min.", "r²SCAN+U single point with band energies, 3 runs (20 atoms, 224 k-points, spin-polarised): from 32 s to 38 s (both of those: bands at 94 k-points) on 16 vCPUs (AMD EPYC), summing to 1.7 min.", "Together these used 5.9 vCPU-hours."]}}